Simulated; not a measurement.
{"formula": "Rb2UO4", "space_group": "I4/mmm", "property": "elastic stiffness", "method": {"name": "r²SCAN, from the stresses under strains of about 1% with the atoms relaxed, at 0 K", "program": "dft", "known_error": "In our tests of r²SCAN on semiconductors and insulators without moments, the bulk modulus was typically 6% from the measured one (167 crystals), and the shear modulus 4%, mostly too high (57)."}, "notes": ["The constants are the independent ones, in Voigt's notation, with x along a and y in the plane of a and b.", "The first three moduli are a polycrystal's, as Hill's means of Reuss's and Voigt's bounds, and they give the sound speeds and the Debye temperature. The hydrostatic bulk modulus is a single crystal's, in the limit of zero pressure. The minimum conductivity is Cahill's estimate of what vibrations alone would carry in the same solid fully disordered, at high temperature, and isn't the crystal's.", "An elastically stable crystal can still have unstable vibrations.", "The values leave out spin–orbit coupling.", "The remaining notes are on the crystal's structure and ground state.", "Where empty 5f levels set the gap, that in r²SCAN can be far narrower than a hybrid functional's, and we haven't tested it against measurement.", "With spin–orbit coupling a gap in r²SCAN is usually too narrow, so it needn't be nearer the real one than the gap without."], "caution": "Some of these results are doubtful; see the notes after them.", "structure": {"cell": {"a": 4.363, "c": 13.939}, "sites": [["Rb", "4e", 0, 0, 0.3468], ["U", "2a", 0, 0, 0], ["O", "4c", 0, 0.5, 0], ["O", "4e", 0, 0, 0.1384]], "relaxed_in": "r²SCAN", "starting_structure": "a calculated one from the Materials Project"}, "values": {"bulk_modulus_GPa": 59.0, "shear_modulus_GPa": 26.9, "young_modulus_GPa": 70.0, "poisson_ratio": 0.3, "elastically_stable": true, "elastic_constants_GPa": {"C11": 158, "C12": 26.3, "C13": 27.2, "C33": 79.3, "C44": 12.0, "C66": 35.4}, "density_g_per_cm3": 5.92, "hydrostatic_bulk_modulus_GPa": 56.1, "bulk_modulus_bounds_GPa": [56.1, 61.9], "shear_modulus_bounds_GPa": [20.9, 32.9], "universal_anisotropy_index": 3.0, "bulk_over_shear_modulus": 2.19, "young_moduli_along_x_y_z_GPa": [147, 147, 71.3], "linear_compressibilities_along_x_y_z_per_TPa": [3.96, 3.96, 9.89], "longitudinal_sound_speed_km_per_s": 4.0, "transverse_sound_speed_km_per_s": 2.13, "mean_sound_speed_km_per_s": 2.38, "debye_temperature_K": 266, "minimum_lattice_thermal_conductivity_W_per_m_K": 0.65}, "ground_state": {"method": "r²SCAN", "program": "dft", "energy_above_hull_meV_per_atom": 0, "magnetic_order": "none"}, "notes_on_the_results": {"notes": ["The crystal is so anisotropic that its polycrystal's shear modulus, and what follows from that, is only a rough guide.", "The remaining notes are on the crystal's structure and ground state.", "Learned potentials relaxed some other structures of this formula and put them higher, and DFT didn't calculate them, so one may still be lower."]}, "run_times": {"this_property": ["r²SCAN relaxation in a fixed cell for the elastic constants, 5 runs (7 atoms, 147 k-points): from 11 s (1 step) to 50 s (5 steps) on 4 vCPUs (AMD EPYC), summing to 3.0 min."]}}